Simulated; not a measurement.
{"formula": "CsPaOSe2", "space_group": "P2_1/m", "property": "Bader charges", "method": {"name": "r²SCAN+rVV10, with Bader's analysis of the density", "program": "our DFT code", "known_error": "In our tests on over 100 crystals, our DFT code's and VASP's mean charges of an element differed by 0.01 e in the median, and by about 0.3 e at most, in perchlorates, where our DFT code's match a calculation with all the electrons."}, "notes": ["A Bader charge is not an oxidation state: in a salt it's usually smaller, and in an alloy it also counts how the atoms share the space.", "Our own script averages the atoms' charges, and gives any maximum of the density on a bond between two like atoms of a non-metal or metalloid to those atoms.", "The values leave out spin–orbit coupling.", "The remaining notes are on the crystal's structure and ground state.", "Few compounds of Pa have been made, so a missing competing phase is likelier than usual.", "The gap in r²SCAN+rVV10 is typically 20 to 30% too narrow, by our tests.", "With spin–orbit coupling a gap in r²SCAN+rVV10 is usually too narrow, so it needn't be nearer the real one than the gap without."], "structure": {"cell": {"a": 8.067, "b": 4.305, "c": 9.522, "beta": 105.86}, "sites": [["Cs", "2e", 0.1869, 0.25, 0.3128], ["Pa", "2e", 0.3119, 0.25, 0.8276], ["O", "2e", 0.073, 0.25, 0.7755], ["Se", "2e", 0.6607, 0.25, 0.3563], ["Se", "2e", 0.6803, 0.25, 0.9613]], "relaxed_in": "r²SCAN+rVV10", "starting_structure": "a calculated one from the Alexandria database"}, "values": {"mean_charges_e": {"Cs": 0.84, "Pa": 2.44, "O": -1.11, "Se": -1.08}, "mean_basin_volumes_Å3": {"Cs": 38.4, "Pa": 19.9, "O": 19.1, "Se": 39.7}}, "ground_state": {"method": "r²SCAN+rVV10", "program": "our DFT code", "energy_above_hull_meV_per_atom": 36, "magnetic_order": "none"}, "run_times": {"this_property": ["Our DFT code, r²SCAN+rVV10 single point with Bader charges (10 atoms, 120 k-points): 16 s on 16 vCPUs (AMD EPYC)."]}}